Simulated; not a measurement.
{"formula": "PtN2S2", "space_group": "C2/m", "property": "dielectric response", "method": {"name": "r²SCAN perturbation theory for the field, and r²SCAN+rVV10 finite displacements for the vibrations, at 0 K", "program": "dft", "known_error": "In our tests against measurements, in r²SCAN, electronic permittivities over 5, in transition metals' compounds, were typically 16% too high (12 crystals), and static ones under 20 in those compounds were 13% off (10, mostly measured at room temperature)."}, "notes": ["The indices and the reflectance, at normal incidence, hold well below the gap and above the vibrations, and the polarisability is by Clausius and Mossotti's relation. A single permittivity is a mean over directions, and the single index and the reflectance follow from the mean electronic permittivity. The principal indices are listed lowest first, and the birefringence is their spread.", "Tensors have x along a and y in the plane of a and b, and a Born tensor is that of the atom at its site's listed position, with a row for each direction of the field.", "The listed frequencies are harmonic, at Γ and transverse, with each degenerate set given once. Stability away from Γ wasn't calculated.", "The values leave out spin–orbit coupling.", "The remaining notes are on the crystal's structure and ground state.", "The gap in r²SCAN+rVV10 is typically 20 to 30% too narrow, by our tests."], "values": {"static_permittivity": 7.19, "electronic_permittivity": 6.68, "ionic_permittivity": 0.51, "refractive_index": 2.58, "principal_refractive_indices": [1.697, 2.917, 2.941], "birefringence": 1.244, "reflectance_below_the_gap": 0.195, "electronic_polarisability_Å3_per_formula_unit": 15.5, "static_permittivity_tensor": [[9.41, 0, -0.07], [0, 9.28, 0], [-0.07, 0, 2.89]], "electronic_permittivity_tensor": [[8.65, 0, -0.07], [0, 8.51, 0], [-0.07, 0, 2.88]], "born_charges_e": [{"site": "Pt", "mean": 1.83, "tensor": [[2.75, 0, 0], [0, 2.71, 0], [-0.01, 0, 0.04]]}, {"site": "N", "mean": -0.01, "tensor": [[0, 0, 0], [0, -0.03, 0], [0.01, 0, -0.01]]}, {"site": "S", "mean": -0.9, "tensor": [[-1.37, 0, 0], [0, -1.33, 0], [-0.01, 0, -0.01]]}], "infrared_active_frequencies_cm-1": [42, 46, 76, 319, 320, 332], "permittivity_that_each_adds": [0.0, 0.02, 0.0, 0.25, 0.24, 0.0], "other_optical_frequencies_cm-1": [72, 100, 302, 303, 344, 2400], "highest_polar_longitudinal_frequency_cm-1": 333}, "structure": {"cell": {"a": 6.117, "b": 3.528, "c": 9.237, "beta": 95.18}, "sites": [["Pt", "2a", 0, 0, 0], ["N", "4i", 0.0416, 0, 0.45], ["S", "4i", 0.3149, 0, 0.8651]], "relaxed_in": "r²SCAN+rVV10", "starting_structure": "a calculated one from the Alexandria database"}, "ground_state": {"method": "r²SCAN+rVV10", "program": "dft", "energy_above_hull_meV_per_atom": 20, "magnetic_order": "none"}, "notes_on_the_results": {"notes": ["Light that passes straight through the layers has indices of 2.917 and 2.940, which differ by 0.023.", "For a field straight across the layers the static permittivity is 2.89. Of the 0.51 that the ions add to the mean permittivity, 0.25 comes from the vibration at 319 cm⁻¹ (kinetic energy 75% S and 25% Pt) and 0.24 from that at 320 cm⁻¹ (76% S and 24% Pt). The polar vibrations' mean frequency, weighted by what each adds and taken over inverse squares, is 320 cm⁻¹. That leaves out those under 319 cm⁻¹, which together add only 0.02.", "The lowest optical vibration's kinetic energy is 90% N, and the highest one's 100% N.", "The structure's symmetry forbids piezoelectricity."]}, "run_times": {"this_property": ["r²SCAN+rVV10 finite-difference Γ-point phonons with their ground state (5 atoms, 192 k-points): 21 s on 16 vCPUs (AMD EPYC).", "r²SCAN DFPT permittivity and Born charges with their ground state (5 atoms, 192 k-points, further k-points of its own for the field's response): 14 s on 16 vCPUs (AMD EPYC).", "Together these used 9.3 vCPU-minutes."]}}